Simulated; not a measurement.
{"formula": "Ca3Ir4Sn13", "space_group": "Pm-3n", "property": "Bader charges", "method": {"name": "r²SCAN, with Bader's analysis of the density", "program": "our DFT code", "known_error": "In our tests on over 100 crystals, our DFT code's and VASP's mean charges of an element differed by 0.01 e in the median, and by about 0.3 e at most, in perchlorates, where our DFT code's match a calculation with all the electrons."}, "notes": ["Sites are numbered by element in the order of the structure's list, and are given only where an element's atoms differ by 0.05 e or more.", "A Bader charge is not an oxidation state: in a salt it's usually smaller, and in an alloy it also counts how the atoms share the space.", "Our own script averages the atoms' charges, and gives any maximum of the density on a bond between two like atoms of a non-metal or metalloid to those atoms.", "Electrons between the atoms, as in an electride, count as an atom's unless the density has a maximum there.", "The values leave out spin–orbit coupling."], "structure": {"cell": {"a": 9.764}, "sites": [["Ca", "6c", 0.25, 0, 0.5], ["Ir", "8e", 0.25, 0.25, 0.25], ["Sn", "2a", 0, 0, 0], ["Sn", "24k", 0, 0.1523, 0.3034]], "relaxed_in": "r²SCAN", "starting_structure": "a calculated one from the Materials Project"}, "values": {"mean_charges_e": {"Ca": 1.41, "Ir": -1.43, "Sn": 0.12}, "charges_of_unlike_sites_e": {"Sn1": -0.2, "Sn2": 0.14}, "mean_basin_volumes_Å3": {"Ca": 14.3, "Ir": 25.1, "Sn": 24.8}}, "ground_state": {"method": "r²SCAN", "program": "our DFT code", "energy_above_hull_meV_per_atom": 0, "magnetic_order": "none"}, "run_times": {"this_property": ["Our DFT code, r²SCAN single point with Bader charges (40 atoms, 5×5×5 k-mesh): 39 s on 16 vCPUs (AMD EPYC)."]}}